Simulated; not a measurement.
{"formula": "CaAlO(BO3)", "space_group": "Ccc2", "property": "point defect", "of": {"defect": "B on Al's site"}, "method": {"name": "r²SCAN supercell at one k-point, searched from several starting structures in PBEsol, corrected for its size, and set against HSE06's band edges", "program": "VASP 6.6.1, with our DFT code for the band edges and the permittivity, and pydefect 0.10.1 for the correction", "known_error": "This sort of defect wasn't checked systematically, but donors' levels deeper than 0.1 eV were 0.4 eV from measured ones on average, and anion vacancies' 0.6 eV, and localised holes were up to 0.8 eV too deep; formation energies were 0.5 eV off for Schottky and Frenkel pairs, nearly all in halides, and a like calculation of neutral oxygen vacancies was 0.8 eV off."}, "notes": ["Charges from +2 to −2 were calculated, in a supercell of 84 atoms whose images lie 10.1 Å apart. There, at one mean-value k-point, away from Γ, VASP relaxed 15 defect structures with PBEsol, and then, with r²SCAN, the best at each charge that the defect held. A relaxation stops, often at its first step in the second functional, once it is predicted to gain under 4 meV more in the first or 8 meV in the second, and that gain is counted. One that runs out of steps may have up to 50 meV left. The size correction (after Kumagai and Oba) uses a static permittivity of 5.4 to 8.5 by axis.", "An electron that might trap itself beside it wasn't sought. Only the nearest neighbours are listed, so longer bonds may be left out. HSE06 often makes so wide a gap too narrow, by a few tenths of an eV or, in the widest, by over 2 eV, so levels may lie further from one edge or both than is given, and one just inside the true gap may be missed. The edges' error also passes into the formation energies of charged states, and of those with a shallow or localised carrier.", "The remaining notes are on the crystal's structure and ground state.", "The gap in r²SCAN is typically 20 to 30% too narrow, by our tests."], "structure": {"cell": {"a": 8.259, "b": 15.232, "c": 5.751}, "sites": [["Ca", "8d", 0.1426, 0.093, 0], ["Al", "8d", 0.0136, 0.294, 0.2713], ["B", "8d", 0.2368, 0.39, 0.5342], ["O", "8d", 0.0316, 0.2332, 0.018], ["O", "8d", 0.131, 0.0579, 0.5632], ["O", "8d", 0.1511, 0.3671, 0.7316], ["O", "8d", 0.1881, 0.3611, 0.3169]], "relaxed_in": "r²SCAN", "starting_structure": "a measured one from the Crystallography Open Database"}, "values": {"host_band_gap_eV": 6.59, "stable_charges": [1, 0], "transition_levels": [{"charges": "+1/0", "above_valence_band_eV": 1.4, "below_conduction_band_eV": 5.18, "kind": "hole localised at the defect"}], "formation_energy_with_fermi_level_at_valence_band_top_eV": {"+1": -1.01, "0": 0.39}, "formation_energy_with_fermi_level_in_mid_gap_eV": 0.39, "growth_for_these_energies": {"favours_the_defect": "most", "chemical_potentials_from_elements_at_0_K_eV": {"B": -5.09, "Al": -6.62}, "in_equilibrium_with": ["the phases into which the crystal would decompose, in its place", "solid Al₂O₃ from the Materials Project", "solid Ca₂B₂O₅ from the Materials Project", "solid CaB₂O₄ from the Materials Project"]}, "opposite_growth": {"chemical_potentials_from_elements_at_0_K_eV": {"B": -5.13, "Al": -6.62}, "in_equilibrium_with": ["the phases into which the crystal would decompose, in its place", "solid Al₂O₃ from the Materials Project", "solid Ca₂B₂O₅ from the Materials Project", "solid Ca₃(BO₃)₂ from the Materials Project"], "adds_to_formation_energy_eV": 0.04}, "unpaired_electrons": {"+1": 1, "0": 0}, "capture_of_a_carrier": {"charge_before": 1, "captures": "electron", "zero_phonon_line_eV": 5.19, "relaxation_energy_eV": 1.4, "mean_phonon_energy_meV": 95, "huang_rhys_factor": 14.7, "classical_barrier_to_nonradiative_capture_eV": 2.55, "emission_peak_if_radiative_eV": 3.78, "emission_width_at_300_K_eV": 0.88}}, "ground_state": {"method": "r²SCAN", "program": "our DFT code", "energy_above_hull_meV_per_atom": 10, "magnetic_order": "none"}, "notes_on_the_results": {"notes": ["Aligned by the mean electrostatic potential, HSE06's valence-band top lies 0.84 eV below r²SCAN's, and its conduction-band bottom 0.30 eV above r²SCAN's, whose gap is 5.45 eV with the supercell's settings. Unless it is said below, a deep level stays put while those edges move, so its depth changes by that edge's shift.", "At the level (+1/0) the hole is localised on a single O (one with 1 Al, 1 B and 1 Ca neighbours). Its energy is taken from the orbital that it empties, in the distorted cell with that orbital filled, since r²SCAN would spread it out, and moves with the valence-band top from r²SCAN to HSE06.", "At a charge of 0, it has 4 O at 1.47 to 1.53 Å, where Al had 4 O at 1.73 to 1.79 Å. At a charge of +1 the defect has the localised hole. 82% of its orbital is on one O, with 6% on another O nearby. The first O's bond to B, of 1.47 Å, lengthens by 0.10 Å, its bond to Al, of 1.76 Å, lengthens by 0.10 Å, and its bond to Ca, of 2.43 Å, lengthens by 0.26 Å.", "These energies put the crystal 10 meV per atom above its competing phases of other formulas, which is within the functional's error, so it is taken as level with them, which narrows the chemical potentials' range or fixes them.", "At a charge of +1 the defect can capture an electron from the conduction-band bottom, which frees 5.19 eV. The atoms then move, by 2.1 amu^½ Å in mass-weighted distance, and give 1.40 eV to phonons, so the emission peaks at 3.78 eV. Of that relaxation, 0.44 eV is the correction for the cell's size, mostly for the ions' polarisation beyond it. The motion and its forces are only those within the cell. By the forces that set off that motion, the phonons' mean energy is 95 meV, and so the Huang–Rhys factor is 15. That makes the band 0.86 eV wide at half its height in the cold, and 0.88 eV at 300 K. The two states' parabolas cross 2.6 eV up, which is the classical barrier to capture without light. Any error in HSE06's gap passes into these energies. Stiff modes rule the phonons' mean energy, so the Huang–Rhys factor is a lower bound. In our tests in GaN, this method's emission peaks were 0.15 to 0.9 eV too low.", "By this method a hole also traps itself in the perfect crystal, by 1.17 eV, so no more than the rest of its depth binds it to the defect.", "O₂ is taken as no richer than at 1000 K and 1 bar, and all else is at 0 K. With the Fermi level less than 1.01 eV above the valence-band top its energy is below zero, so it would form until it had pushed the Fermi level back."]}, "run_times": {"this_property": ["Our DFT code, r²SCAN single point (28 atoms, 24 k-points): 9 s on 4 vCPUs (AMD EPYC).", "Our DFT code, HSE06 single point (28 atoms, 24 k-points): 47 s on 16 vCPUs (AMD EPYC).", "Our DFT code, r²SCAN single point with band energies (28 atoms, 48 k-points, bands at 4 k-points): 24 s on 4 vCPUs (AMD EPYC).", "Our DFT code, r²SCAN DFPT Γ-point phonons, permittivity and Born charges with their ground state (28 atoms, 24 k-points, further k-points of its own for the field's response): 74 s on 16 vCPUs (AMD EPYC).", "pydefect, finite-size charge corrections, 20 runs: 2 to 4 s each on 4 vCPUs (AMD EPYC), summing to 47 s.", "Its runs, timed or not, include those on the perfect crystal, and any on an element, but not those behind its hull of competing phases."]}}